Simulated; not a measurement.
{"formula": "Sr2CaO3", "space_group": "Fddd", "property": "Bader charges", "method": {"name": "r²SCAN, with Bader's analysis of the density", "program": "our DFT code", "known_error": "In our tests on over 100 crystals, our DFT code's and VASP's mean charges of an element differed by 0.01 e in the median, and by about 0.3 e at most, in perchlorates, where our DFT code's match a calculation with all the electrons."}, "notes": ["A Bader charge is not an oxidation state: in a salt it's usually smaller, and in an alloy it also counts how the atoms share the space.", "Our own script averages the atoms' charges, and gives any maximum of the density on a bond between two like atoms of a non-metal or metalloid to those atoms.", "The remaining notes are on the crystal's structure and ground state.", "The gap in r²SCAN is typically 20 to 30% too narrow, by our tests."], "values": {"mean_charges_e": {"Sr": 1.52, "Ca": 1.54, "O": -1.53}, "mean_basin_volumes_Å3": {"Sr": 16.6, "Ca": 12.3, "O": 16.9}}, "structure": {"origin_choice": 2, "cell": {"a": 7.134, "b": 10.085, "c": 21.387}, "sites": [["Sr", "16g", 0.125, 0.125, 0.041], ["Sr", "16g", 0.125, 0.125, 0.3761], ["Ca", "16g", 0.125, 0.125, 0.5419], ["O", "16e", 0.386, 0.125, 0.125], ["O", "32h", 0.1197, 0.3693, 0.7109]], "relaxed_in": "r²SCAN", "starting_structure": "a calculated one from the Alexandria database"}, "ground_state": {"method": "r²SCAN", "program": "our DFT code", "energy_above_hull_meV_per_atom": 26, "magnetic_order": "none"}, "run_times": {"this_property": ["Our DFT code, r²SCAN single point with Bader charges (24 atoms, 96 k-points): 55 s on 4 vCPUs (Intel Xeon)."]}}